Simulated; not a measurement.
{"formula": "Pd5Ga2", "space_group": "Pnma", "property": "orbital make-up of the electronic states", "method": {"name": "r²SCAN, with Löwdin's projections of the states", "program": "our DFT code", "known_error": "In our tests on 61 crystals, our DFT code and VASP agreed within 0.05 eV on a centre and 1 point on a share nine times in ten, but another choice of orbitals often changes a share by 10 to 60% of itself, and typically moves a centre by 0.1 eV, or by 0.3 for an early metal's d and 0.7 for a metal's p."}, "notes": ["Our DFT code projects the states on free atoms' orbitals, made orthogonal by Löwdin's method, and our own script averages over energy, so counts and shares are approximate.", "A shell's centre is the mean energy of the middle 80% of its filled states, over all its element's atoms, and its marks are the means around their 10% and 90% points. Its count includes its share of the bonds, so a formally empty shell has one too.", "Energies are from the Fermi level, and states are counted down to −12 eV, or −17 for Ga 4s and Ga 4p. A shell may have gaps between its marks, so its centre is a mean and needn't be a level. Weight in a distant band can pull a mark far out, and the centre too.", "Densities of states are of both spins, and are converged to about 5%, except beside narrow peaks and in dips. Those at the Fermi level are averaged over about 0.1 eV, so beside a steep edge they take in its tail.", "The rest of the states lies in shells that aren't named, such as most elements' outer s, or in no orbital, as between the atoms. Most metals' empty p shells aren't projected on, so their neighbours' counts and shares take in part of that weight."], "values": {"filled_shells": {"Pd 4d": {"electrons_per_atom": 9.3, "centre_eV": -2.94, "lower_mark_eV": -4.9, "upper_mark_eV": -1.1}, "Ga 4s": {"electrons_per_atom": 1.2, "centre_eV": -6.95, "lower_mark_eV": -8.8, "upper_mark_eV": -1.3}, "Ga 4p": {"electrons_per_atom": 2.0, "centre_eV": -3.97, "lower_mark_eV": -6.2, "upper_mark_eV": -1.2}}, "states_at_the_fermi_level_per_eV_per_atom": 0.25, "mean_states_per_eV_per_atom_in_ranges_from_the_fermi_level": {"−1.5 to 0 eV": 0.83, "−0.3 to 0 eV": 0.27, "0 to 0.3 eV": 0.31, "0 to 1.5 eV": 0.3}, "shares_at_the_fermi_level_percent": {"Pd 4d": 54, "Ga 4p": 25, "Ga 4s": 8, "the rest": 14}, "states_at_the_fermi_level_per_eV_per_atom_of_its_element": {"Pd 4d": 0.19, "Ga 4s": 0.071, "Ga 4p": 0.22}}, "structure": {"cell": {"a": 5.459, "b": 4.078, "c": 18.442}, "sites": [["Pd", "4c", 0.0334, 0.25, 0.0874], ["Pd", "4c", 0.0356, 0.25, 0.3815], ["Pd", "4c", 0.1421, 0.25, 0.2332], ["Pd", "4c", 0.1627, 0.25, 0.8201], ["Pd", "4c", 0.1687, 0.25, 0.5307], ["Ga", "4c", 0.1653, 0.25, 0.6763], ["Ga", "4c", 0.2034, 0.25, 0.9561]], "relaxed_in": "r²SCAN", "starting_structure": "a measured one from the Crystallography Open Database"}, "ground_state": {"method": "r²SCAN", "program": "our DFT code", "energy_above_hull_meV_per_atom": 1, "magnetic_order": "none"}, "notes_on_the_results": {"notes": ["Within 1.5 eV of the Fermi level the density of states, per eV and atom and averaged over about 0.1 eV, is highest (1.39) at the lower end of that range. Within 1.5 eV of the Fermi level it is lowest (0.25) at −0.05 eV."]}, "run_times": {"this_property": ["Our DFT code, r²SCAN single point with density of states (28 atoms, 189 k-points, 768-point k-mesh for the density of states): 2.9 min on 16 vCPUs (AMD EPYC)."]}}